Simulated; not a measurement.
{"subject": "A step of wet etching: the Si–Si bond of SiH₃–SiH₃, attacked in water by HF₂⁻, with 2 further water molecules", "context": "The cluster is a free molecule that stands for one site of silicon, with no lattice to hold it. The etchant is met in buffered and dilute HF. Clusters and etchants are crossed systematically, so this needn't be a workable etch, and one step's rate isn't a film's etch rate.", "cluster_smiles": "[SiH3:1][SiH3:2]", "etchant_smiles": "[F-:3].F", "numbered_atoms": "1 is the centre, 2 leaves it, and 3 or an atom like it attacks. Protons on N, O, S and halogens are free to move, so the names are of the starting forms.", "total_charge": -1, "method": {"search": "A learned potential (OrbMol-v2), with a correction for the solvent that we fitted to DFT, searched at random for the complexes, intermediates and saddles, with protons passing directly or by way of the other molecules. It kept only paths on which the named etchant breaks the named bond, though a water may bind the centre too, and which leave the cluster's other bonds whole. So an attack by another of the molecules, on another bond or on a capping group may be faster. Most of that search ran on a quicker network that we taught to copy the potential, which then refined the lowest. All structures are closed shells, so no path by way of radicals, or of the solid's own electrons and holes, was searched.", "structures_and_vibrations": "B3LYP-D4 in PySCF, in a C-PCM continuum of water with SMD's radii (but at least 2 Å for metals), then converged the lowest candidates, followed each saddle downhill to both its ends by relaxations in short steps, and gave the vibrations, by differences of its forces. Its basis is def2-SVP on H to F, and def2-TZVP on heavier atoms without the main groups' f functions, with diffuse functions on N, chalcogens and halogens. Every structure, vibration and energy here is from DFT or beyond. ", "energies": "Final energies are single points by PySCF, in the def2-TZVPD basis with density fitting, in SMD's continuum of water at 25 °C, with SMD18's radii for Br and I and at least 2 Å for each metal. Elements past Kr have def2's scalar-relativistic core potentials, and there is no other relativity, no spin–orbit coupling and no counterpoise correction. The second continuum is C-PCM, with 1.2 times the van der Waals radii (1.32 Å for H, and at least 2.4 Å for metals) and no surface tensions. The values in a vacuum are on the same structures. There most ions with two or more negative charges don't bind their last electrons, which only the basis holds in. CCSD(T) is a composite estimate of its basis limit in a vacuum, with ωB97M-V's solvation energy added: Hartree–Fock in quadruple zeta, MP2's correlation extrapolated from triple and quadruple zeta (both by PySCF), and Psi4's DLPNO-CCSD(T) less its local MP2 in triple zeta, with its normal cut-offs, but for a tight one on pairs and looser ones on triples. The bases are jun-cc-pV(n+d)Z for H, B to F and Al to Cl, cc-pwCVnZ for the d block, and aug-cc-pwCVnZ less its highest diffuse shell for the heavier p block, with core potentials from Cu on. The d block's outer cores and the heavier p block's d shells are correlated, and other cores are frozen. On 14 small reactions of ours, the local approximation was 0.014 eV (0.6% of their mean size) from canonical CCSD(T) on average, and at most 0.04 eV (3%), and bound every complex a little too weakly.", "charges_and_bond_orders": "Charges, Wiberg's bond orders (both in intrinsic atomic orbitals) and frontier levels are ωB97M-V's in SMD. Atoms are numbered by their lines in that point's own structure, and angles are in degrees.", "free_energies": "A free energy adds to each method's energy the zero-point and thermal terms of a rigid rotor and harmonic oscillator, with Grimme's free-rotor entropy for soft modes, at 1 mol/L. Each state is the lowest arrangement that was found for it, with no symmetry number or entropy of conformers, so values are for one bond. Changes of conformer and of hydrogen bonds, the moves of protons away from an intermediate's centre or within the reactants' and products' complexes, and a metal's uptake of water are all taken to be fast.", "barriers_and_rates": "The barrier is the largest rise in free energy along the path, from the separate reactants, their complex, or any intermediate that is reached before that rise's top. B3LYP-D4, with estimated thermal terms, judges which minima off the path are so reached. But where such a minimum seemed deep enough to raise the barrier, and its way in lay within about 30 kJ/mol of that top, ωB97M-V at 25 °C settles it for all methods. Every method's barrier is along the path that is lowest by ωB97M-V, which needn't be its own lowest. Rates are Eyring's, with no tunnelling or recrossing. The continuum is that of pure water at 25 °C at every temperature, which is a rough stand-in for a hot or concentrated bath, and its own entropy is counted in the energy. Bringing molecules together costs a gas's entropy here, so a barrier from the separate reactants probably grows too fast with temperature, by roughly 15 kJ/mol in 100 K, and these rates give no reliable activation energy."}, "known_errors": "These calculations missed their check against measurements, in every method. On 31 measured rates of molecules in water, ωB97M-V's barriers are 13 kJ/mol (17%) off on average, which is over a hundredfold in rate. It orders 49 of 53 clearly different pairs of molecules' rates rightly, but its differences are about as far off as the measured ones are large. Against 19 etch rates of Si, Ge and their compounds, each taken as one site's barrier, it's 27 kJ/mol (30%) off, and orders only 16 of 21 clear pairs rightly, so it doesn't predict selectivities. Its 22 activation energies are 30 kJ/mol (51%) too low on average. No molecule tested an oxidation, fluoride's attack on Si, or any bond of Si or Ge but Si–O, and nothing tested HfO₂, ZrO₂, a low-k film or any III–V compound but AlN. For Si–Si and Si–H bonds, ωB97M-V's barriers are 4 kJ/mol (5%) off on average against five etch rates of silicon, in baths with no oxidant. In our own tests, three new searches in place of the one, with an earlier and less thorough way of following them up, moved 102 barriers by 4 kJ/mol (6%) on average, 13 of them by over 10, and by at most 26. Converging and vibrating the structures again in a triple-zeta basis on every atom moved 21 smaller cases' barriers by 1.2 kJ/mol (1.4%) on average, and by at most 4. The forces leave out the grid's response. Adding it, on a finer grid, moved 34 structures' free energies by 0.3 kJ/mol on average (0.4% of a typical barrier), and by at most 3.", "separate_reactants": {"about": "The zero of every level is the cluster alone at 1 mol/L, and the etchant together with its waters at 1 mol/L, each in the continuum. The etchant's waters are arranged as in a further search, for forms with fewer hydrogen bonds, whose softer vibrations lower the free energy. ", "cluster": {"centre": "Si1", "centre's_charge": 0.39, "centre's_neighbours": [{"atoms": "Si1–Si2", "group": "SiH₃, which leaves", "length_ang": 2.348, "bond_order": 1.01, "charge": 0.39}, {"atoms": "Si1–H3", "group": "H", "length_ang": 1.487, "bond_order": 0.96, "charge": -0.13, "angle_from_the_leaving_atom": 110}, {"atoms": "Si1–H4", "group": "H", "length_ang": 1.487, "bond_order": 0.96, "charge": -0.13, "angle_from_the_leaving_atom": 110}, {"atoms": "Si1–H5", "group": "H", "length_ang": 1.487, "bond_order": 0.96, "charge": -0.13, "angle_from_the_leaving_atom": 110}], "highest_filled_eV": -10.248, "lowest_empty_eV": 1.155}, "etchant_with_its_waters": {"molecules": "HF₂⁻ + 2 H₂O", "highest_filled_eV": -11.267, "imaginary_modes_counted_as_real_per_cm": ["16i", "4i"]}}, "mechanism": "associative: the centre takes a new group, and the bond breaks afterwards", "lowest_path_found": [{"point": "the reactants' complex", "molecules": "Si₂H₆ + HF₂⁻ + 2 H₂O", "free_energy_at_25_C_kJ_per_mol": {"ωB97M-V": 38.7, "PBE0-D3(BJ)": 39.0, "r²SCAN-D4": 35.0, "LC-ωPBE-D3(BJ)": 40.4, "CCSD(T)": 42.6, "ωB97M-V in C-PCM": 40.5}, "energy_without_thermal_terms_by_ωB97M-V_kJ_per_mol": -16.4, "centre": "Si1", "centre's_charge": 0.38, "centre's_neighbours": [{"atoms": "Si1–Si2", "group": "SiH₃, which leaves", "length_ang": 2.348, "bond_order": 1.01, "charge": 0.39}, {"atoms": "Si1–H7", "group": "H", "length_ang": 1.485, "bond_order": 0.96, "charge": -0.13, "angle_from_the_leaving_atom": 112}, {"atoms": "Si1–H8", "group": "H", "length_ang": 1.488, "bond_order": 0.96, "charge": -0.13, "angle_from_the_leaving_atom": 110}, {"atoms": "Si1–H9", "group": "H", "length_ang": 1.488, "bond_order": 0.96, "charge": -0.13, "angle_from_the_leaving_atom": 110}]}, {"point": "saddle 1", "what": "Between the two ends of its descents, Si1–F4 forms.", "unstable_mode_per_cm": "79i", "that_mode_mostly_changes": ["Si1–F4"], "free_energy_at_25_C_kJ_per_mol": {"ωB97M-V": 76.4, "PBE0-D3(BJ)": 78.5, "r²SCAN-D4": 74.4, "LC-ωPBE-D3(BJ)": 81.3, "CCSD(T)": 86.8, "ωB97M-V in C-PCM": 73.6}, "energy_without_thermal_terms_by_ωB97M-V_kJ_per_mol": 13.4, "centre": "Si1", "centre's_charge": 0.5, "centre's_neighbours": [{"atoms": "Si1–Si2", "group": "SiH₃, which leaves", "length_ang": 2.347, "bond_order": 0.99, "charge": 0.35}, {"atoms": "Si1–F4", "group": "F", "length_ang": 2.082, "bond_order": 0.2, "charge": -0.71, "hydrogen_bonds_accepted": 1, "angle_from_the_leaving_atom": 85}, {"atoms": "Si1–H7", "group": "H", "length_ang": 1.488, "bond_order": 0.93, "charge": -0.16, "angle_from_the_leaving_atom": 119}, {"atoms": "Si1–H8", "group": "H", "length_ang": 1.488, "bond_order": 0.93, "charge": -0.17, "angle_from_the_leaving_atom": 119}, {"atoms": "Si1–H9", "group": "H", "length_ang": 1.54, "bond_order": 0.84, "charge": -0.26, "angle_from_the_leaving_atom": 96}]}, {"point": "intermediate 1", "what": "an adduct", "molecules": "Si₂H₆F⁻ + HF + 2 H₂O", "free_energy_at_25_C_kJ_per_mol": {"ωB97M-V": 71.2, "PBE0-D3(BJ)": 72.9, "r²SCAN-D4": 69.4, "LC-ωPBE-D3(BJ)": 76.8, "CCSD(T)": 80.9, "ωB97M-V in C-PCM": 68.1}, "energy_without_thermal_terms_by_ωB97M-V_kJ_per_mol": 10.5, "centre": "Si1", "centre's_charge": 0.53, "centre's_neighbours": [{"atoms": "Si1–Si2", "group": "SiH₃, which leaves", "length_ang": 2.347, "bond_order": 0.98, "charge": 0.34}, {"atoms": "Si1–F4", "group": "F", "length_ang": 1.975, "bond_order": 0.24, "charge": -0.7, "hydrogen_bonds_accepted": 1, "angle_from_the_leaving_atom": 89}, {"atoms": "Si1–H7", "group": "H", "length_ang": 1.556, "bond_order": 0.81, "charge": -0.28, "angle_from_the_leaving_atom": 91}, {"atoms": "Si1–H8", "group": "H", "length_ang": 1.492, "bond_order": 0.92, "charge": -0.18, "angle_from_the_leaving_atom": 120}, {"atoms": "Si1–H9", "group": "H", "length_ang": 1.491, "bond_order": 0.93, "charge": -0.17, "angle_from_the_leaving_atom": 120}]}, {"point": "held point 1", "what": "No lower saddle was found for this part, in which Si1–Si2 breaks. In its place this is the structure relaxed with Si1–Si2 held apart, from which DFT falls to the bonded side when it's let go.", "force_left_on_that_bond_eV_per_ang": 0.15, "free_energy_at_25_C_kJ_per_mol": {"ωB97M-V": 99.7, "PBE0-D3(BJ)": 108.8, "r²SCAN-D4": 104.7, "LC-ωPBE-D3(BJ)": 123.1, "CCSD(T)": 106.6, "ωB97M-V in C-PCM": 94.7}, "energy_without_thermal_terms_by_ωB97M-V_kJ_per_mol": 52.9, "centre": "Si1", "centre's_charge": 1.07, "centre's_neighbours": [{"atoms": "Si1–Si2", "group": "SiH₃, which leaves", "length_ang": 3.815, "bond_order": 0.09, "charge": -0.29}, {"atoms": "Si1–F3", "group": "F", "length_ang": 1.642, "bond_order": 0.59, "charge": -0.61, "hydrogen_bonds_accepted": 0, "angle_from_the_leaving_atom": 170}, {"atoms": "Si1–H7", "group": "H", "length_ang": 1.477, "bond_order": 0.92, "charge": -0.17, "angle_from_the_leaving_atom": 64}, {"atoms": "Si1–H8", "group": "H", "length_ang": 1.475, "bond_order": 0.92, "charge": -0.17, "angle_from_the_leaving_atom": 79}, {"atoms": "Si1–H9", "group": "H", "length_ang": 1.475, "bond_order": 0.92, "charge": -0.17, "angle_from_the_leaving_atom": 80}], "other_imaginary_modes_counted_as_real_per_cm": ["62i"]}, {"point": "intermediate 2", "what": "an intermediate with the bond broken and a new group on the centre", "molecules": "SiH₃F + SiH₃⁻ + HF + 2 H₂O", "free_energy_at_25_C_kJ_per_mol": {"ωB97M-V": 98.8, "PBE0-D3(BJ)": 110.0, "r²SCAN-D4": 102.8, "LC-ωPBE-D3(BJ)": 124.9, "CCSD(T)": 109.5, "ωB97M-V in C-PCM": 96.4}, "energy_without_thermal_terms_by_ωB97M-V_kJ_per_mol": 45.3, "centre": "Si1", "centre's_charge": 1.08, "centre's_neighbours": [{"atoms": "Si1–Si2", "group": "SiH₃, which leaves", "length_ang": 4.128, "bond_order": 0, "charge": -0.3}, {"atoms": "Si1–F3", "group": "F", "length_ang": 1.649, "bond_order": 0.57, "charge": -0.62, "hydrogen_bonds_accepted": 0, "angle_from_the_leaving_atom": 81}, {"atoms": "Si1–H7", "group": "H", "length_ang": 1.473, "bond_order": 0.92, "charge": -0.17, "angle_from_the_leaving_atom": 51}, {"atoms": "Si1–H8", "group": "H", "length_ang": 1.473, "bond_order": 0.92, "charge": -0.18, "angle_from_the_leaving_atom": 78}, {"atoms": "Si1–H9", "group": "H", "length_ang": 1.476, "bond_order": 0.92, "charge": -0.17, "angle_from_the_leaving_atom": 165}]}, {"point": "saddle 2", "what": "Between the two ends of its descents, Si1–F4 forms, H13 moves from F4 to O6, H14 moves from O5 to Si2 and H17 moves from O6 to O5.", "unstable_mode_per_cm": "185i", "that_mode_mostly_changes": ["F4–H13", "O6–H13", "Si1–F4"], "free_energy_at_25_C_kJ_per_mol": {"ωB97M-V": 101.7, "PBE0-D3(BJ)": 110.9, "r²SCAN-D4": 101.7, "LC-ωPBE-D3(BJ)": 125.3, "CCSD(T)": 118.5, "ωB97M-V in C-PCM": 102.4}, "energy_without_thermal_terms_by_ωB97M-V_kJ_per_mol": 47.8, "centre": "Si1", "centre's_charge": 1.08, "centre's_neighbours": [{"atoms": "Si1–Si2", "group": "SiH₃, which leaves", "length_ang": 4.208, "bond_order": 0, "charge": -0.29}, {"atoms": "Si1–F3", "group": "F", "length_ang": 1.681, "bond_order": 0.52, "charge": -0.65, "hydrogen_bonds_accepted": 0, "angle_from_the_leaving_atom": 81}, {"atoms": "Si1–F4", "group": "F", "length_ang": 2.208, "bond_order": 0.2, "charge": -0.6, "hydrogen_bonds_accepted": 1, "angle_from_the_leaving_atom": 100}, {"atoms": "Si1–H7", "group": "H", "length_ang": 1.474, "bond_order": 0.91, "charge": -0.19, "angle_from_the_leaving_atom": 77}, {"atoms": "Si1–H8", "group": "H", "length_ang": 1.474, "bond_order": 0.91, "charge": -0.19, "angle_from_the_leaving_atom": 49}, {"atoms": "Si1–H9", "group": "H", "length_ang": 1.476, "bond_order": 0.92, "charge": -0.18, "angle_from_the_leaving_atom": 165}], "other_changing_bonds": [{"atoms": "F4–H13", "length_ang": 1.168, "bond_order": 0.38}, {"atoms": "O5–H14", "length_ang": 1.022, "bond_order": 0.68}, {"atoms": "O5–H17", "length_ang": 1.535, "bond_order": 0.19}, {"atoms": "O6–H13", "length_ang": 1.179, "bond_order": 0.45}, {"atoms": "O6–H17", "length_ang": 1.03, "bond_order": 0.65}]}, {"point": "the products' complex", "molecules": "SiH₃F₂⁻ + SiH₄ + 2 H₂O", "free_energy_at_25_C_kJ_per_mol": {"ωB97M-V": -75.9, "PBE0-D3(BJ)": -45.8, "r²SCAN-D4": -60.8, "LC-ωPBE-D3(BJ)": -57.0, "CCSD(T)": -67.5, "ωB97M-V in C-PCM": -70.2}, "energy_without_thermal_terms_by_ωB97M-V_kJ_per_mol": -129.5, "centre": "Si1", "centre's_charge": 1.1, "centre's_neighbours": [{"atoms": "Si1–Si2", "group": "SiH₄, which leaves", "length_ang": 4.159, "bond_order": 0, "charge": 0.57}, {"atoms": "Si1–F3", "group": "F", "length_ang": 1.858, "bond_order": 0.36, "charge": -0.63, "hydrogen_bonds_accepted": 2}, {"atoms": "Si1–F4", "group": "F", "length_ang": 1.744, "bond_order": 0.45, "charge": -0.69, "hydrogen_bonds_accepted": 0}, {"atoms": "Si1–H7", "group": "H", "length_ang": 1.485, "bond_order": 0.9, "charge": -0.21}, {"atoms": "Si1–H8", "group": "H", "length_ang": 1.485, "bond_order": 0.9, "charge": -0.22}, {"atoms": "Si1–H9", "group": "H", "length_ang": 1.486, "bond_order": 0.89, "charge": -0.22}]}], "barrier": {"at_25_C_kJ_per_mol": {"ωB97M-V": 101.7, "PBE0-D3(BJ)": 110.9, "r²SCAN-D4": 104.7, "LC-ωPBE-D3(BJ)": 125.3, "CCSD(T)": 118.5, "ωB97M-V in C-PCM": 102.4}, "range_over_the_methods_kJ_per_mol": 23.6, "that_range_as_percent_of_ωB97M-V's_barrier": 23, "by_ωB97M-V_it_runs": "from the separate reactants to saddle 2", "its_parts_by_ωB97M-V_kJ_per_mol": {"energy_in_a_vacuum": 27.4, "the_continuum": 20.4, "zero_point_energy": 2.2, "thermal_enthalpy": -2.7, "minus_T_times_entropy": 54.5}, "the_same_rise_by_the_structures'_B3LYP-D4_kJ_per_mol": 128.1}, "rates": [{"celsius": 25, "barrier_by_ωB97M-V_kJ_per_mol": 101.7, "log10_of_the_rate_per_second_with_1_mol_per_L_of_etchant": {"ωB97M-V": -5.0, "PBE0-D3(BJ)": -6.6, "r²SCAN-D4": -5.6, "LC-ωPBE-D3(BJ)": -9.2, "CCSD(T)": -8.0, "ωB97M-V in C-PCM": -5.1}, "log10_of_the_dilute_rate_constant_from_the_separate_reactants_by_ωB97M-V_L_per_mol_s": -5.0}, {"celsius": 80, "barrier_by_ωB97M-V_kJ_per_mol": 111.8, "log10_of_the_rate_per_second_with_1_mol_per_L_of_etchant": {"ωB97M-V": -3.7, "PBE0-D3(BJ)": -5.0, "r²SCAN-D4": -3.9, "LC-ωPBE-D3(BJ)": -7.2, "CCSD(T)": -6.2, "ωB97M-V in C-PCM": -3.8}}], "another_path": {"mechanism": "associative: the centre takes a new group, and the bond breaks afterwards", "points": ["the reactants' complex", "saddle 1", "intermediate 1", {"point": "saddle 3", "what": "Between the two ends of its descents, Si1–Si2 breaks, H13 moves from F4 to O5 and H14 moves from O5 to Si2.", "unstable_mode_per_cm": "1067i", "that_mode_mostly_changes": ["O5–H14", "Si2–H14", "F4–H13", "O5–H13"], "free_energy_at_25_C_kJ_per_mol": {"ωB97M-V": 103.1, "PBE0-D3(BJ)": 107.4, "r²SCAN-D4": 95.4, "LC-ωPBE-D3(BJ)": 119.2, "CCSD(T)": 117.2, "ωB97M-V in C-PCM": 103.7}, "energy_without_thermal_terms_by_ωB97M-V_kJ_per_mol": 61.8, "centre": "Si1", "centre's_charge": 1.06, "centre's_neighbours": [{"atoms": "Si1–Si2", "group": "SiH₃, which leaves", "length_ang": 3.523, "bond_order": 0.07, "charge": -0.08}, {"atoms": "Si1–F3", "group": "F", "length_ang": 1.641, "bond_order": 0.59, "charge": -0.6, "hydrogen_bonds_accepted": 0, "angle_from_the_leaving_atom": 165}, {"atoms": "Si1–H7", "group": "H", "length_ang": 1.474, "bond_order": 0.92, "charge": -0.17, "angle_from_the_leaving_atom": 86}, {"atoms": "Si1–H8", "group": "H", "length_ang": 1.477, "bond_order": 0.91, "charge": -0.17, "angle_from_the_leaving_atom": 62}, {"atoms": "Si1–H9", "group": "H", "length_ang": 1.473, "bond_order": 0.92, "charge": -0.17, "angle_from_the_leaving_atom": 75}], "other_changing_bonds": [{"atoms": "Si2–H14", "length_ang": 1.939, "bond_order": 0.45}, {"atoms": "F4–H13", "length_ang": 1.197, "bond_order": 0.36}, {"atoms": "O5–H13", "length_ang": 1.158, "bond_order": 0.48}, {"atoms": "O5–H14", "length_ang": 1.164, "bond_order": 0.47}]}, "the products' complex"], "barrier_at_25_C_kJ_per_mol": {"ωB97M-V": 103.1, "PBE0-D3(BJ)": 107.4, "r²SCAN-D4": 95.4, "LC-ωPBE-D3(BJ)": 119.2, "CCSD(T)": 117.2, "ωB97M-V in C-PCM": 103.7}}, "a_third_path": {"mechanism": "associative: the centre takes a new group, and the bond breaks afterwards", "points": ["the reactants' complex", "saddle 1", "intermediate 1", {"point": "saddle 4", "what": "Between the two ends of its descents, Si1–O5 forms and Si1–Si2 breaks.", "unstable_mode_per_cm": "64i", "that_mode_mostly_changes": ["Si1–O5"], "free_energy_at_25_C_kJ_per_mol": {"ωB97M-V": 103.8, "PBE0-D3(BJ)": 115.5, "r²SCAN-D4": 110.6, "LC-ωPBE-D3(BJ)": 128.1, "CCSD(T)": 111.5, "ωB97M-V in C-PCM": 98.7}, "energy_without_thermal_terms_by_ωB97M-V_kJ_per_mol": 55.7, "centre": "Si1", "centre's_charge": 1.08, "centre's_neighbours": [{"atoms": "Si1–Si2", "group": "SiH₃, which leaves", "length_ang": 4.119, "bond_order": 0, "charge": -0.29}, {"atoms": "Si1–F3", "group": "F", "length_ang": 1.639, "bond_order": 0.6, "charge": -0.6, "hydrogen_bonds_accepted": 0, "angle_from_the_leaving_atom": 132}, {"atoms": "Si1–O5", "group": "OH₂", "length_ang": 3.189, "bond_order": 0.04, "charge": -0.75, "hydrogen_bonds_accepted": 1, "angle_from_the_leaving_atom": 52}, {"atoms": "Si1–H7", "group": "H", "length_ang": 1.474, "bond_order": 0.92, "charge": -0.17, "angle_from_the_leaving_atom": 65}, {"atoms": "Si1–H8", "group": "H", "length_ang": 1.476, "bond_order": 0.92, "charge": -0.17, "angle_from_the_leaving_atom": 121}, {"atoms": "Si1–H9", "group": "H", "length_ang": 1.475, "bond_order": 0.92, "charge": -0.17, "angle_from_the_leaving_atom": 49}], "other_imaginary_modes_counted_as_real_per_cm": ["57i"]}, {"point": "intermediate 3", "what": "an intermediate with the bond broken and a new group on the centre", "molecules": "SiH₅OF + SiH₃⁻ + HF + H₂O", "free_energy_at_25_C_kJ_per_mol": {"ωB97M-V": 97.4, "PBE0-D3(BJ)": 104.6, "r²SCAN-D4": 97.8, "LC-ωPBE-D3(BJ)": 120.4, "CCSD(T)": 109.1, "ωB97M-V in C-PCM": 94.2}, "energy_without_thermal_terms_by_ωB97M-V_kJ_per_mol": 36.2, "centre": "Si1", "centre's_charge": 1.06, "centre's_neighbours": [{"atoms": "Si1–Si2", "group": "SiH₃, which leaves", "length_ang": 4.496, "bond_order": 0, "charge": -0.27}, {"atoms": "Si1–F3", "group": "F", "length_ang": 1.689, "bond_order": 0.5, "charge": -0.65, "hydrogen_bonds_accepted": 0, "angle_from_the_leaving_atom": 134}, {"atoms": "Si1–O5", "group": "OH₂", "length_ang": 2.21, "bond_order": 0.25, "charge": -0.73, "hydrogen_bonds_accepted": 0, "angle_from_the_leaving_atom": 47}, {"atoms": "Si1–H7", "group": "H", "length_ang": 1.477, "bond_order": 0.91, "charge": -0.2, "angle_from_the_leaving_atom": 67}, {"atoms": "Si1–H8", "group": "H", "length_ang": 1.476, "bond_order": 0.91, "charge": -0.19, "angle_from_the_leaving_atom": 127}, {"atoms": "Si1–H9", "group": "H", "length_ang": 1.475, "bond_order": 0.91, "charge": -0.19, "angle_from_the_leaving_atom": 59}]}, {"point": "saddle 5", "what": "Between the two ends of its descents, H13 moves from F4 to O6 and H16 moves from O6 to Si2.", "unstable_mode_per_cm": "585i", "that_mode_mostly_changes": ["F4–H13", "Si2–H16", "O6–H13", "O6–H16"], "free_energy_at_25_C_kJ_per_mol": {"ωB97M-V": 96.5, "PBE0-D3(BJ)": 101.8, "r²SCAN-D4": 91.5, "LC-ωPBE-D3(BJ)": 116.1, "CCSD(T)": 113.1, "ωB97M-V in C-PCM": 93.4}, "energy_without_thermal_terms_by_ωB97M-V_kJ_per_mol": 44.4, "note": "By ωB97M-V, with the thermal terms, it lies under a neighbouring minimum, and so is no barrier from that side.", "centre": "Si1", "centre's_charge": 1.07, "centre's_neighbours": [{"atoms": "Si1–Si2", "group": "SiH₃, which leaves", "length_ang": 4.418, "bond_order": 0, "charge": -0.15}, {"atoms": "Si1–F3", "group": "F", "length_ang": 1.688, "bond_order": 0.51, "charge": -0.65, "hydrogen_bonds_accepted": 0, "angle_from_the_leaving_atom": 127}, {"atoms": "Si1–O5", "group": "OH₂", "length_ang": 2.215, "bond_order": 0.25, "charge": -0.73, "hydrogen_bonds_accepted": 0, "angle_from_the_leaving_atom": 55}, {"atoms": "Si1–H7", "group": "H", "length_ang": 1.476, "bond_order": 0.91, "charge": -0.19, "angle_from_the_leaving_atom": 41}, {"atoms": "Si1–H8", "group": "H", "length_ang": 1.476, "bond_order": 0.91, "charge": -0.19, "angle_from_the_leaving_atom": 83}, {"atoms": "Si1–H9", "group": "H", "length_ang": 1.476, "bond_order": 0.91, "charge": -0.19, "angle_from_the_leaving_atom": 128}], "other_changing_bonds": [{"atoms": "Si2–H16", "length_ang": 2.015, "bond_order": 0.38}, {"atoms": "F4–H13", "length_ang": 1.177, "bond_order": 0.37}, {"atoms": "O6–H13", "length_ang": 1.176, "bond_order": 0.46}, {"atoms": "O6–H16", "length_ang": 1.113, "bond_order": 0.53}]}, "the products' complex"], "barrier_at_25_C_kJ_per_mol": {"ωB97M-V": 103.8, "PBE0-D3(BJ)": 115.5, "r²SCAN-D4": 110.6, "LC-ωPBE-D3(BJ)": 128.1, "CCSD(T)": 113.1, "ωB97M-V in C-PCM": 98.7}}, "net_reaction": {"about": "That bond's reaction with the neutral reagent, between separate molecules in the continuum with no explicit water, each at 1 mol/L but for water, which is pure. Against eight measured equilibria, ωB97M-V's net reactions are 28 kJ/mol (109%) too favourable for the four in which HF replaces a borate's OH, and 6 (47%) off on average for the rest. Against the NBS tables (Wagman et al., J. Phys. Chem. Ref. Data 11, Suppl. 2, 1982), ωB97M-V in SMD hydrates a lone HF 14 kJ/mol (43%) too weakly, and a water 4 kJ/mol (16%) too strongly, which by itself makes the side with HF too high.", "smiles": "F + [SiH3][SiH3] >> F[SiH3] + [SiH4]", "free_energy_at_25_C_kJ_per_mol": {"ωB97M-V": -116.2, "PBE0-D3(BJ)": -93.1, "r²SCAN-D4": -108.8, "LC-ωPBE-D3(BJ)": -101.3, "CCSD(T)": -111.1, "ωB97M-V in C-PCM": -117.5}, "energy_without_thermal_terms_by_ωB97M-V_kJ_per_mol": -111.5}, "starts_in_the_search": 9158, "series": ["Si–SiH₃, with H or SiH₃ on the centre, in which what changes is the number of SiH₃ groups on the centre", "Si–SiH₃, with H or OH on the centre, in which what changes is the number of OH groups on the centre", "Si–SiH₃, with H or F on the centre, in which what changes is the number of F groups on the centre", "MH₃–M′H₃, in which what changes is the elements M and M′", "Si–SiH₃, with H or NH₂ on the centre, in which what changes is the number of NH₂ groups on the centre", "SiH₃–SiH₃ with each etchant"], "structures_ang": {"the separate cluster": ["Si 0.959 0.636 -0.232", "Si -0.959 -0.636 0.233", "H 0.786 1.385 -1.506", "H 1.211 1.614 0.860", "H 2.148 -0.247 -0.360", "H -1.225 -1.594 -0.873", "H -0.777 -1.407 1.492", "H -2.143 0.249 0.387"], "the reactants' complex": ["Si 2.191 -0.723 -1.086", "Si 0.143 -0.053 -2.019", "F -2.584 1.734 0.822", "F -2.690 -0.432 1.549", "O 0.154 1.804 1.170", "O -0.111 -0.908 2.019", "H 2.611 0.178 0.017", "H 2.079 -2.106 -0.548", "H 3.251 -0.714 -2.130", "H -0.076 -0.787 -3.296", "H 0.151 1.403 -2.315", "H -0.988 -0.356 -1.109", "H -2.658 0.675 1.171", "H -0.806 1.904 1.001", "H 0.231 0.864 1.437", "H -1.081 -0.826 1.839", "H 0.182 -1.657 1.479"], "saddle 1": ["Si 0.774 0.307 1.911", "Si 1.752 -0.839 0.111", "F -0.668 1.425 -3.397", "F 0.453 1.820 0.519", "O -1.414 1.277 -1.115", "O -2.090 -1.323 -0.473", "H 1.545 1.383 2.591", "H -0.709 0.331 2.034", "H 1.030 -0.789 2.964", "H 1.621 -2.319 0.265", "H 3.219 -0.559 0.067", "H 1.215 -0.498 -1.234", "H -0.669 1.508 -0.473", "H -0.975 1.352 -2.418", "H -1.658 0.344 -0.902", "H -1.902 -1.451 0.471", "H -1.522 -1.969 -0.922"], "intermediate 1": ["Si -0.391 -0.380 1.914", "Si -0.673 1.790 1.066", "F 0.021 -3.012 -2.918", "F -1.479 -1.083 0.423", "O -0.427 -0.863 -1.916", "O 1.937 0.449 -1.407", "H 0.458 0.156 3.102", "H 0.689 -1.253 1.368", "H -1.446 -0.988 2.774", "H -1.417 2.623 2.059", "H 0.656 2.451 0.898", "H -1.389 1.936 -0.233", "H -0.162 -2.105 -2.482", "H 0.416 -0.375 -1.750", "H -0.855 -0.960 -1.015", "H 1.830 1.413 -1.366", "H 2.232 0.202 -0.517"], "held point 1": ["Si 0.754 -0.523 2.763", "Si -1.342 1.587 0.374", "F 1.531 -1.276 3.998", "F -0.473 -2.989 -0.817", "O 0.592 -0.816 -0.914", "O 0.761 0.036 -3.529", "H -0.159 0.452 3.392", "H 1.809 0.124 1.958", "H 0.039 -1.584 2.030", "H -0.951 2.881 1.084", "H -1.928 2.232 -0.882", "H -2.665 1.363 1.102", "H 0.652 -0.496 -1.848", "H 0.047 -0.117 -0.430", "H -0.038 -2.070 -0.859", "H -0.066 0.472 -3.792", "H 1.438 0.724 -3.628"], "intermediate 2": ["Si -0.587 2.067 0.500", "Si 2.042 -0.194 -1.739", "F -0.216 3.171 -0.667", "F -1.213 0.377 2.389", "O -0.675 -1.934 -0.963", "O -0.779 -1.883 1.679", "H 0.712 1.500 0.900", "H -1.487 1.115 -0.174", "H -1.241 2.873 1.549", "H 3.027 -0.575 -2.846", "H 3.086 0.040 -0.647", "H 1.880 1.271 -2.143", "H -1.045 -0.591 2.093", "H -1.412 -1.421 -1.331", "H 0.154 -1.412 -1.231", "H -1.487 -2.486 1.958", "H -0.762 -1.919 0.673"], "saddle 2": ["Si 0.673 2.091 0.083", "Si -2.546 -0.611 -0.104", "F -0.490 3.117 -0.564", "F 2.232 0.783 0.938", "O 0.248 -1.942 -1.227", "O 1.984 -1.529 0.615", "H 0.977 1.288 -1.116", "H -0.124 1.455 1.146", "H 1.672 3.097 0.494", "H -2.919 0.797 -0.564", "H -2.639 -0.342 1.398", "H -3.936 -1.229 -0.262", "H 2.099 -0.369 0.790", "H -0.639 -1.544 -0.914", "H 0.483 -1.427 -2.017", "H 1.640 -1.940 1.426", "H 1.284 -1.696 -0.122"], "the products' complex": ["Si -1.208 1.026 1.405", "Si 2.357 -0.600 0.012", "F -1.602 0.276 -0.249", "F -0.839 1.737 2.954", "O -0.297 1.095 -2.474", "O -1.633 -2.390 -0.676", "H -2.651 0.898 1.735", "H -0.715 2.219 0.672", "H -0.299 -0.124 1.644", "H 3.614 -0.850 -0.738", "H 1.307 -1.525 -0.477", "H 2.597 -0.836 1.456", "H 0.511 1.522 -2.154", "H -0.760 0.809 -1.655", "H 1.931 0.803 -0.203", "H -0.699 -2.637 -0.745", "H -1.615 -1.422 -0.507"], "saddle 3": ["Si -1.527 0.076 0.830", "Si 1.739 1.123 1.635", "F -3.154 -0.111 0.733", "F 0.528 -0.479 -2.514", "O 1.729 -1.047 -0.571", "O -2.077 -0.993 -2.547", "H -0.951 -1.266 0.639", "H -1.272 0.610 2.183", "H -1.159 1.030 -0.231", "H 3.158 1.653 1.658", "H 0.969 2.424 1.589", "H 1.568 0.751 3.092", "H 1.124 -0.768 -1.518", "H 1.619 -0.237 0.258", "H 1.343 -1.857 -0.197", "H -2.525 -0.135 -2.512", "H -1.113 -0.774 -2.527"], "saddle 4": ["Si 0.210 -0.799 1.854", "Si -1.371 2.381 -0.233", "F -0.084 -1.384 3.357", "F 3.193 0.165 -0.218", "O 0.928 0.184 -1.093", "O -0.427 -2.122 -1.735", "H 0.918 0.481 2.045", "H 1.042 -1.816 1.180", "H -1.107 -0.633 1.212", "H -1.690 3.756 -0.823", "H -2.805 1.851 -0.227", "H -1.338 2.815 1.233", "H 0.237 0.896 -0.870", "H 0.448 -0.644 -1.337", "H 2.248 0.165 -0.561", "H -0.168 -2.856 -1.154", "H -0.233 -2.440 -2.631"], "intermediate 3": ["Si 1.075 -2.019 -1.003", "Si -1.799 0.203 1.646", "F 2.066 -3.370 -0.792", "F 1.088 2.096 -1.683", "O -0.266 -0.294 -1.338", "O 0.449 2.444 0.615", "H 1.753 -1.107 -0.061", "H 1.309 -1.809 -2.445", "H -0.201 -2.623 -0.574", "H -3.012 1.008 2.090", "H -2.524 -1.083 1.272", "H -1.308 -0.228 3.020", "H 0.847 2.268 -0.700", "H -0.689 -0.012 -0.480", "H 0.225 0.502 -1.633", "H -0.210 1.711 0.845", "H 1.198 2.312 1.220"], "saddle 5": ["Si -0.684 -1.789 -1.570", "Si -1.114 1.836 0.917", "F -1.232 -2.000 -3.153", "F 2.440 -0.592 0.508", "O 0.027 -1.587 0.518", "O 1.941 1.695 0.275", "H -0.377 -0.347 -1.637", "H -1.915 -2.193 -0.863", "H 0.449 -2.734 -1.607", "H -1.653 0.498 1.416", "H -1.713 2.725 1.992", "H -2.120 2.076 -0.193", "H 2.217 0.558 0.404", "H 0.963 -1.247 0.546", "H -0.498 -0.908 0.983", "H 0.859 1.803 0.508", "H 2.410 2.208 0.955"]}, "run_times": ["search by a learned potential (OrbMol-v2) plus a model of solvation, 2 runs (9 to 17 atoms): 158 to 897 s each on 16 vCPUs (AMD EPYC).", "convergence of saddles, with the descents to their ends, by B3LYP-D4 in C-PCM water, in PySCF, 6 runs (17 atoms): 208 to 493 s each on 4 vCPUs (AMD EPYC).", "relaxation of the lowest candidates by B3LYP-D4 in C-PCM water, in PySCF, 11 runs (2 to 17 atoms): 12 to 396 s each on 4 vCPUs (AMD EPYC, Intel Xeon).", "vibrations by B3LYP-D4 in C-PCM water, in PySCF, 11 runs (17 atoms): 108 to 209 s each on 16 vCPUs (AMD EPYC, Intel Xeon).", "def2-TZVPD single points in PySCF, in four functionals in SMD water, and in ωB97M-V also in C-PCM and a vacuum, 17 runs (2 to 17 atoms): 11 to 439 s each on 4 vCPUs (AMD EPYC, Intel Xeon).", "search by a learned potential (OrbMol-v2) plus a model of solvation, 4 runs (2 to 8 atoms): 11 to 21 s each on 4 vCPUs (AMD EPYC).", "vibrations by B3LYP-D4 in C-PCM water, in PySCF, 5 runs (2 to 9 atoms): 7 to 95 s each on 4 vCPUs (AMD EPYC)."]}